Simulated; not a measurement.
{"formula": "C24H38N6O4P2PdS4", "space_group": "P-1", "property": "refractive index and optical absorption", "method": {"name": "r²SCAN+rVV10 by independent particles, moved to HSE06's gap, without excitons, local fields, phonons or spin–orbit coupling", "program": "dft", "known_error": "In our tests on three crystals of molecules or rare-gas atoms the refractive index was 6 to 9% too high, partly because their relaxed cells are denser than the measured ones."}, "notes": ["If this gap lies between the filled and the empty d levels of Pd, excitations within that shell can absorb light far below it.", "The onsets rest on HSE06's gap, which is too narrow in such crystals, and leave out excitons, which lower a real edge and so take back much of that error, or reverse it. In our two tests, that gap lay 0.3 and 0.4 eV above the measured edge of absorption.", "Coordinates of k are in the reciprocal axes of the conventional cell.", "The remaining notes are on the crystal's structure and ground state.", "In a crystal of molecules, the gap in r²SCAN+rVV10 was typically 35 to 45% narrower than by G₀W₀ in our tests."], "caution": "The crystal's structure or ground state is in some doubt; see the notes after the results.", "values": {"refractive_index_at_long_wavelengths": 1.79, "electronic_permittivity": 3.19, "refractive_index_at_589_nm": 1.84, "refractive_index_at_589_nm_by_polarisation": {"at 49° from c": 1.62, "at 31° from a": 1.86, "at 42° from c": 2.03}, "birefringence_at_long_wavelengths": 0.333, "birefringence_at_589_nm": 0.405, "abbe_number": 18, "onset_of_direct_absorption_at_1_per_μm_eV": 3.78, "onset_above_band_gap_eV": 0.53, "onset_of_direct_absorption_at_10_per_μm_eV": 4.01, "direct_absorption_at_589_nm_per_μm": 0, "efficiency_of_an_ideal_solar_cell_0.5_μm_thick_by_direct_absorption_percent": 0.5}, "structure": {"cell": {"a": 8.084, "b": 10.255, "c": 10.874, "alpha": 109.97, "beta": 93.15, "gamma": 106.82}, "sites": [["N", "2i", 0.1458, 0.3583, 0.4246], ["N", "2i", 0.2034, 0.5413, 0.6289], ["N", "2i", 0.2288, 0.151, 0.3447], ["H", "2i", 0.0585, 0.6631, 0.3317], ["H", "2i", 0.1005, 0.5365, 0.1904], ["H", "2i", 0.0548, 0.4047, 0.4083], ["H", "2i", 0.132, 0.7204, 0.0781], ["H", "2i", 0.18, 0.3015, 0.9578], ["H", "2i", 0.1681, 0.8385, 0.5862], ["H", "2i", 0.1617, 0.4688, 0.9549], ["H", "2i", 0.2663, 0.7081, 0.2821], ["H", "2i", 0.2112, 0.3463, 0.8144], ["H", "2i", 0.224, 0.0813, 0.7849], ["H", "2i", 0.2595, 0.7115, 0.8094], ["H", "2i", 0.3235, 0.9274, 0.5072], ["H", "2i", 0.3455, 0.7752, 0.5418], ["H", "2i", 0.3755, 0.5257, 0.2624], ["H", "2i", 0.4062, 0.9224, 0.7831], ["H", "2i", 0.3684, 0.1693, 0.6991], ["H", "2i", 0.4352, 0.312, 0.518], ["H", "2i", 0.4432, 0.1883, 0.8635], ["H", "2i", 0.4631, 0.3182, 0.1139], ["Pd", "1a", 0, 0, 0], ["C", "2i", 0.0575, 0.7205, 0.1594], ["C", "2i", 0.126, 0.6534, 0.2464], ["C", "2i", 0.1454, 0.2345, 0.3228], ["C", "2i", 0.1361, 0.3528, 0.8953], ["C", "2i", 0.2529, 0.4323, 0.5489], ["C", "2i", 0.3067, 0.8732, 0.5784], ["C", "2i", 0.3048, 0.6255, 0.7471], ["C", "2i", 0.3595, 0.1128, 0.7688], ["C", "2i", 0.4024, 0.4022, 0.5853], ["C", "2i", 0.4123, 0.9776, 0.7126], ["C", "2i", 0.4578, 0.6073, 0.7908], ["C", "2i", 0.4942, 0.5074, 0.2923], ["P", "2i", 0.2471, 1.0033, 0.2406], ["O", "2i", 0.0823, 0.8751, 0.2401], ["O", "2i", 0.4035, 0.9723, 0.3041], ["S", "2i", 0.0225, 0.2124, 0.1763], ["S", "2i", 0.2826, 0.997, 0.0577]], "relaxed_in": "r²SCAN+rVV10", "starting_structure": "a measured one from the Crystallography Open Database"}, "ground_state": {"method": "r²SCAN+rVV10", "program": "dft", "energy_above_hull_meV_per_atom": 162, "magnetic_order": "none"}, "notes_on_the_results": {"notes": ["Every transition is moved up by 0.91 eV, which makes the least direct gap 3.25 eV, as in HSE06. That is also its band gap.", "The transition across r²SCAN+rVV10's least direct gap, at the zone-boundary point k = (0, 0, 0.5), is forbidden or nearly so: its Kane energy 2|p|²/m is under 0.01 eV. The first transition at that point whose mean Kane energy is 1 eV or more lies 0.81 eV higher.", "Direct absorption that is under 1 per μm, but can still matter in a thick piece, begins at the least direct gap of 3.25 eV.", "Some polarisation reaches 1 per μm at 3.76 eV, and at 4.31 eV all of them do, a spread of 0.55 eV. The first polarisation lies at 50° from c and the last at 37° from b, 84° apart.", "Up to 10 eV, the mean ε₂, smoothed by 0.1 eV, has 5 peaks, of which the lowest in energy and the most prominent are 3.2 at 4.1 eV, 3.1 at 4.9 eV, 2.1 at 6.5 eV and 1.8 at 8.0 eV.", "The remaining notes are on the crystal's structure and ground state.", "Its cell's c ends 7% shorter than in the measured structure from which it began. The calculation leaves out thermal and zero-point expansion."]}, "run_times": {"this_property": ["HSE06 single point with band energies (79 atoms, 12 k-points, bands at 6 k-points): 69 s on 32 vCPUs (Intel Xeon).", "r²SCAN+rVV10 single point with independent-particle optics (79 atoms, 36 k-points, 317 bands, k·p interpolation between the k-points): 1.8 min on 16 vCPUs (Intel Xeon).", "r²SCAN+rVV10 single point with independent-particle optics (79 atoms, 36 k-points, 1 k-point for the optics, 108 empty bands): 92 s on 16 vCPUs (Intel Xeon).", "Together these used 90 vCPU-minutes."]}}